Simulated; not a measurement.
{"formula": "Y4MgS2", "space_group": "Cmcm", "property": "relaxed structure and formation energy", "method": {"name": "r²SCAN+rVV10", "program": "dft", "known_error": "On compounds with a large volume per atom in our tests, it missed measured formation enthalpies by 0.06 eV per atom and volumes by 1.7% on average. Its competing phases and elements may have used one too. Put on one zero, their energies agreed within 0.13 meV per atom in nine of ten, but about one magnetic run in fifty ended in another state."}, "notes": ["A learned potential took the relaxation's first steps, and DFT finished it. No distortion of lower symmetry was looked for, except any that an order of spins or orbitals brings, so the crystal may be unstable against one.", "The hull is built from a list of measured and predicted phases of these elements, in the same method. Most of those were relaxed by a learned potential and then loosely by DFT, which in a few left the potential's cell as it was.", "In our tests the cohesive energies of 22 transition metals missed by 0.4 eV per atom on average, and a compound carries its elements' errors in proportion.", "The states at the Fermi level are averaged over about 0.1 eV.", "A label such as Y1 counts that element's sites, in the structure's order.", "Our list of phases has no other structure of this formula, so none was compared."], "caution": "Some of these results are doubtful; see the notes after them.", "structure": {"cell": {"a": 3.966, "b": 13.107, "c": 13.642}, "sites": [["Y", "4a", 0, 0, 0], ["Y", "4c", 0, 0.4237, 0.25], ["Y", "8f", 0, 0.2639, 0.6143], ["Mg", "4c", 0, 0.1073, 0.25], ["S", "8f", 0, 0.3661, 0.0576]], "relaxed_in": "r²SCAN+rVV10", "before_relaxation": {"source": "a calculated one from the Alexandria database", "space_group": "Cmcm", "cell": {"a": 3.982, "b": 13.168, "c": 13.716}, "sites": [["Y", "4a", 0, 0, 0], ["Y", "4c", 0, 0.4232, 0.25], ["Y", "8f", 0, 0.2629, 0.6141], ["Mg", "4c", 0, 0.1082, 0.25], ["S", "8f", 0, 0.3661, 0.0574]]}}, "values": {"formation_energy_eV_per_atom": -1.334, "energy_above_hull_meV_per_atom": 22, "cohesive_energy_eV_per_atom": 4.95, "band_gap_eV": 0.0, "states_at_fermi_level_per_eV_per_atom": 0.62, "unenhanced_sommerfeld_coefficient_mJ_per_K2_per_mol_of_atoms": 1.45, "density_g_per_cm3": 4.16, "volume_Å3_per_atom": 25.33, "magnetic_order": "ferromagnetic", "kind_of_order_is_decided_in_this_method": false, "net_moment_μB_per_formula_unit": 0.5, "dimensions_of_bonding": 3, "is_polar": false, "nearest_neighbours_Å": {"Y–S": 2.7, "Y–Mg": 3.12}, "neighbours": {"Y1": "4 S at 2.76 Å and 2 Mg at 3.69 Å [YS₄ square]", "Y2": "2 S at 2.73 Å (148° apart), 2 Mg at 3.12 Å and 4 Y at 3.66 Å", "Y3": "3 S (1 at 2.70 and 2 at 2.73 Å), 2 Mg at 3.19 Å and 6 Y at 3.66 to 3.79 Å", "Mg": "8 Y (2 at 3.12, 4 at 3.19 and 2 at 3.69 Å)", "S": "6 Y (1 at 2.70, 3 at 2.73 and 2 at 2.76 Å) [SY₆ octahedron, angles 84 to 96°]"}, "shortest_distances_of_other_pairs_Å": {"Mg–Mg": 3.97}, "lowest_mixture_of_other_formulas": [{"formula": "Y6S5", "space_group": "C2/m", "share_of_atoms": 0.629, "formation_energy_eV_per_atom": -2.107, "structure_is_from": "Alexandria"}, {"formula": "YMg", "space_group": "Pm-3m", "share_of_atoms": 0.286, "formation_energy_eV_per_atom": -0.111, "structure_is_from": "the Materials Project"}, {"formula": "Y", "share_of_atoms": 0.086}], "energy_above_that_mixture_meV_per_atom": 22}, "notes_on_the_results": {"notes": ["Through its 4 S, Y1 shares edges with 4 Y, and corners with 12 Y (Y–S–Y 94 to 179°). Through its 2 S, Y2 shares corners with 10 Y (Y–S–Y 84 to 166°). Through its 3 S, Y3 shares edges with 3 Y, and corners with 9 Y (Y–S–Y 84 to 179°). That count leaves out Mg.", "The formation energy is relative to hcp Y (ferromagnetic in r²SCAN+rVV10, unlike the real metal; the moments lower that metal by about 40 meV per Y atom), hcp Mg and orthorhombic S₈.", "The relaxed crystal is itself among the listed phases, one from Alexandria.", "The magnetic order is undecided, since the lowest states are too close to rank with confidence. DFT often gives a metal weak moments that the real one lacks, so this one's may not be real."]}, "run_times": {"relaxation_and_ground_state": ["The learned potential PET-MAD, first guess at the structure, which DFT may not use (14 atoms): 19 s on 4 vCPUs (AMD EPYC).", "r²SCAN+rVV10 single point, 2 runs (14 atoms): 13 s (96 k-points, light settings) and 43 s (24 k-points, spin-polarised) on 4 vCPUs (AMD EPYC).", "r²SCAN+rVV10 single point, 11 runs: from 10 s (14 atoms, 96 k-points, spin-polarised, light settings) to 46 s (28 atoms, 48 k-points, spin-polarised, light settings) on 16 vCPUs (AMD EPYC), summing to 4.1 min.", "r²SCAN+rVV10 relaxation, 4 runs (14 atoms, 5 steps): from 19 s (180 k-points) to 35 s (180 k-points, spin-polarised) on 16 vCPUs (AMD EPYC), summing to 1.9 min.", "r²SCAN+rVV10 single point with band energies (14 atoms, 324 k-points, bands at 124 k-points, spin-polarised): 55 s on 16 vCPUs (AMD EPYC).", "Together these used 1.9 vCPU-hours."]}}